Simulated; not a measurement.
{"formula": "K2TbDySe4", "space_group": "P2/m", "property": "band gap", "method": {"name": "HSE06, without phonons or spin–orbit coupling", "program": "our DFT code", "known_error": "In our tests on six semiconductors with 4f electrons in the core, HSE06's gap was narrower than the measured one, mostly an edge of absorption, by 0.35 eV on average and by up to 0.6."}, "notes": ["Real 4f levels can lie within the gap, and absorb light below it.", "Coordinates of k are in the reciprocal axes of the conventional cell.", "The remaining notes are on the crystal's structure and ground state.", "Tb and Dy are calculated as trivalent, with their 4f electrons held in the core, so those moments and levels are left out. Their PAW files are pslibrary's, regenerated with an added f projector that was set by agreement with VASP."], "structure": {"cell": {"a": 7.233, "b": 4.174, "c": 7.929, "beta": 107.7}, "sites": [["K", "1a", 0, 0, 0], ["K", "1e", 0.5, 0.5, 0], ["Tb", "1f", 0, 0.5, 0.5], ["Dy", "1g", 0.5, 0, 0.5], ["Se", "2m", 0.2372, 0, 0.7083], ["Se", "2n", 0.265, 0.5, 0.2922]], "relaxed_in": "r²SCAN+rVV10", "starting_structure": "a calculated one from the Alexandria database"}, "values": {"band_gap_eV": 2.69, "gap_type": "direct", "valence_top_at": "Γ", "conduction_bottom_at": "Γ", "least_direct_gap_eV": 2.69}, "ground_state": {"method": "r²SCAN+rVV10", "program": "our DFT code", "energy_above_hull_meV_per_atom": 0, "band_gap_eV": 2.22, "magnetic_order_without_4f_moments": "none"}, "notes_on_the_results": {"notes": ["The conduction bands are as low at the zone-boundary point k = (0.5, 0.5, −0.5), to within 0.01 eV."]}, "run_times": {"this_property": ["Our DFT code, HSE06 single point with band energies (8 atoms, 48 k-points, bands at 3 k-points): 1.7 min on 16 vCPUs (Intel Xeon)."]}}